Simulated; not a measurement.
{"property": "capture of carriers at a defect's level", "host": "β-Ga₂O₃", "formula": "Ga2O3", "space_group": "C2/m", "defect": "C on a site of O next to S on a site of O", "symbol": "C_O–S_O", "level": "(+1/0)", "lies_on": "site 3 of O's 3 kinds (3 Ga at a mean 1.87 Å in the crystal) and site 3 of O's 3 kinds (3 Ga at a mean 1.87 Å in the crystal)", "method": "Every value is calculated by DFT, and not measured, in our plane-wave PAW DFT code. Each is under its method's name: the screened hybrid HSE06; DD-r²SCAN, which is r²SCAN with a share of 1/ε∞ = 0.265 of unscreened exact exchange; the middle-range hybrid HISS; or plain r²SCAN, whose gap is too narrow. The cell has 170 sites, on r²SCAN's lattice, with one mean-value k-point and smooth cutoffs centred on 510 eV (HSE06 and HISS) and 540 eV (DD-r²SCAN and r²SCAN). Each charge's start came from a search of many sites, shapes and spins in r²SCAN and HSE06, on an earlier build. HSE06 relaxed those starts. To find two states that a downhill path joins, one charge's structure is then given the other charge and relaxed. Each method relaxed both states at those spins, and followed each along the line through the minima, with closed shells kept unpolarised. Lower electronic states were searched for at both minima's structures, and not at the other points. The points take a looser SCF tolerance than the default, which moved a test's energy by under 0.2 meV. Where the carrier leaves its orbital on the defect, the difference of the two curves is extended as a straight line. Levels have Kumagai and Oba's correction (Phys. Rev. B 89, 195205), and count from that method's own band edges. The ions beyond the cell are added, as a second vibration that a point charge displaces, to the relaxation energies, Huang–Rhys factors, light, barriers and cross-sections. Cross-sections follow Alkauskas, Yan and Van de Walle (Phys. Rev. B 90, 075202), on each method's anharmonic curves. All take HSE06's electron–phonon coupling with the bands within 26 meV of the edge, uncorrected for the cell's charge, and a point charge's Sommerfeld factor at HSE06's harmonic mean mass. That analysis is by our own code. There is no spin–orbit coupling, dispersion term, vibrational entropy or narrowing of the gap by vibrations.", "lab_check": {"result": "This kind missed most of the marks that were set before it was compared with measurements. Only its levels passed. The figures are HSE06's, mostly for Si, Ge and GaN, and no gate oxide or silicon nitride was checked.", "levels": "Passed in HSE06 and DD-r²SCAN, and missed in the other two. 55 of 57 were found, and missed by 0.13 eV on average (10% of the gap), and by up to 0.67. DD-r²SCAN's missed by 0.13, HISS's by 0.18 and r²SCAN's by 0.28. Differences within a host missed by 0.14 eV, which is 90% of their mean size, though those over 0.2 eV had the right sign in 93% of pairs. The only three in oxides (Ga₂O₃ and ZnO) were all about 0.4 eV too shallow (34 to 71% of their depth). HSE06's gaps of GaN and AlN are 8% too narrow, and the other hybrids' 5 to 16% too wide. Oxides' gaps may be further off.", "relaxation_energies": "Missed. 20 were too large by 0.17 eV on average (53% of the measured mean), as an offset and not a factor, and the other hybrids' were larger still. In GaN about 0.07 eV of that comes from how the measured ones are defined. Changes within a host were good to 28%, and those over 0.1 eV had the right sign in 96% of pairs. Ten phonon energies were 37% too low, largely as they leave out the ions beyond the cell.", "light": "Missed. All 16 energies were too low, by 0.45 eV on average (17%; DD-r²SCAN's missed by 12% and HISS's by 11%) and by up to 1.3 in ZnO, though changes over 0.2 eV within a host all had the right sign. Ten widths in GaN were within 11% on average, but their order was unreliable.", "cross_sections": "Missed badly. 30 of 44 got a value. The 16 that release under three times their relaxation energy were off by a median factor of 10, and by up to 10⁵. The other 14 were off by a median factor of about 6,000, and by up to 10¹⁰ or more, nearly all too low, as were all 7 at attractive centres.", "barriers": "Missed. The cross-sections' own had a value for only 11, which missed by 0.02 eV on average, or as much as their size. Of the 16 classical barriers on the curves, 8 were under 0.1 eV, and the rest were 0.12 to 2.3 eV. So a high barrier or a small cross-section here doesn't show that the real capture is slow."}, "known_error": "A random sample, of 69 levels of 25 defects, was repeated in HSE06 in a cell about twice as large, at one k-point. In gaps over 2 eV the levels moved by 0.3% of the gap on average, the relaxation energies by 1.5% of their mean and the barriers by 5% of theirs. In narrower gaps those were 1.3%, 7% and 27%, the last mostly in a few cases. Cross-sections typically moved under twofold, but at worst by over 10⁵ (in Ge). By the later, fuller set of those repeats, about one in nine distances between the minima, and one in seven Huang–Rhys factors, moved by 10% or more. Searching 26 crossings in all coordinates changed their barriers by about 20% of their mean, and lowered 5 by over 0.1 eV. In a small cell, VASP's HSE06 repeated 172 sums of the two relaxation energies to 0.3% of their mean in the wider gaps, and to 0.5% in the narrower. In one more it ended in another electronic state, and was 55% higher. A barrier that rests on an extended curve is rough. Searching 61 defects again, with three times the random moves, found a lower state at 7 of their 183 stable charges (4%).", "definitions": "Q is the mass-weighted distance along the straight line from the higher charge's minimum (x = 0) to the lower's (x = 1). A charge's relaxation energy is its energy at the other's structure above its own minimum. Its phonon energy is from the cell's curvature along Q about that minimum, and its Huang–Rhys factor counts the phonons in its relaxation. A barrier on the curves is the least classical energy at which the two states meet, with the carrier at its band's edge. Tunnelling or a crossing off the line can make a real activation energy far lower, and a repulsive centre's field adds to it. Marcus's is (released − λ)²/4λ, for the mean relaxation energy λ, where the two are within twofold. A capture is inverted if it releases more than the final charge's relaxation energy. Light's energies are vertical ones, between the level and that band's edge. They're given where they lie in the gap and both charges keep the carrier on the defect, and don't show that it glows. A width is at half height, for a Gaussian. It takes one vibration along the line for all those in the cell, and so is narrower than they would give wherever soft and stiff ones both take part. A cross-section is for direct capture by many phonons alone, into one final structure, and is the coefficient over √(3kT/m), with the density-of-states mass. It leaves out capture through excited or hydrogen-like states, other vibrations, Auger capture and light, so a real one can be far larger. The carrier is taken to be in its band, though many oxides trap holes by themselves. A host's atom between the sites, with an empty site beside it, has sometimes just swung aside by about 1 Å, with its bonds whole. A small v is a vacancy.", "notes_with_values_in_HSE06_unless_they_name_another_method": ["In this host HSE06 traps a hole with no defect, about 0.24 eV from its band's edge. So a defect binds one only by as much as its level is deeper than that.", "Some of these results are doubtful; see the notes after them."], "band_gap_eV": {"HSE06": 4.21, "DD-r²SCAN": 5.54, "HISS": 5.39, "r²SCAN": 3.02}, "level_above_valence_band_eV": {"HSE06": 1.42, "DD-r²SCAN": 2.17, "HISS": 1.98, "r²SCAN": 0.71}, "distance_between_the_minima_u½Å": {"HSE06": 2.34, "DD-r²SCAN": 2.37, "HISS": 2.38, "r²SCAN": 2.23}, "longest_move_of_an_atom_Å": {"HSE06": 0.12, "DD-r²SCAN": 0.13, "HISS": 0.13, "r²SCAN": 0.11}, "part_of_each_relaxation_energy_from_ions_beyond_the_cell_eV": 0.3, "states": [{"charge": 1, "net_spin_μB": 1, "structure_in_HSE06": "One C lies 0.53 Å from a 3-fold site of O, with 1 S at 1.73 Å and 3 Ga at 2.01 to 2.06 Å. One S lies 0.56 Å from a 3-fold site of O, with 1 C at 1.73 Å, 3 Ga at 2.29 to 2.33 Å and 4 O at 2.81 to 2.91 Å. Those two atoms are 1.73 Å apart.", "relaxation_energy_eV": {"HSE06": 0.91, "DD-r²SCAN": 0.99, "HISS": 1.01, "r²SCAN": 0.77}, "phonon_energy_meV": {"HSE06": 30, "DD-r²SCAN": 32, "HISS": 32, "r²SCAN": 29}, "Huang_Rhys_factor": {"HSE06": 24.0, "DD-r²SCAN": 26.0, "HISS": 26.0, "r²SCAN": 20.0}}, {"charge": 0, "net_spin_μB": 0, "structure_in_HSE06": "One C lies 0.46 Å from a 3-fold site of O, with 1 S at 1.77 Å and 3 Ga at 1.94 to 1.98 Å. One S lies 0.59 Å from a 3-fold site of O, with 1 C at 1.77 Å, 3 Ga at 2.23 to 2.30 Å and 2 O at 2.82 Å. Those two atoms are 1.77 Å apart.", "relaxation_energy_eV": {"HSE06": 0.99, "DD-r²SCAN": 1.06, "HISS": 1.09, "r²SCAN": 0.9}, "phonon_energy_meV": {"HSE06": 33, "DD-r²SCAN": 35, "HISS": 35, "r²SCAN": 32}, "Huang_Rhys_factor": {"HSE06": 25.0, "DD-r²SCAN": 26.0, "HISS": 26.0, "r²SCAN": 22.0}}], "electron_capture": {"reaction": "C_O–S_O(+1) + e⁻ → C_O–S_O(0)", "centre": "attractive", "energy_released_eV": {"HSE06": 2.78, "DD-r²SCAN": 3.37, "HISS": 3.41, "r²SCAN": 2.31}, "Marcus's_barrier_eV": {"HSE06": 0.89, "DD-r²SCAN": 1.34, "HISS": 1.31, "r²SCAN": 0.65}, "emitted_light_eV": {"HSE06": 1.79, "DD-r²SCAN": 2.31, "HISS": 2.31, "r²SCAN": 1.41}, "its_width_at_0_K_eV": {"HSE06": 0.51, "DD-r²SCAN": 0.53, "HISS": 0.53, "r²SCAN": 0.49}, "absorbed_light_that_frees_the_carrier_eV": {"HSE06": 3.69, "DD-r²SCAN": 4.36, "HISS": 4.42}, "doubts_on_the_cross_section": "The coupling along the line is very weak, as it is where symmetry forbids it, so other vibrations, or a band just past the edge, may carry the capture. An attractive centre often captures much faster through its hydrogen-like states.", "direct_multiphonon_cross_section_at_300_K_cm²": {"HSE06": 2.1e-24, "DD-r²SCAN": "under 1e-24", "HISS": "under 1e-24", "r²SCAN": 4.6e-22}, "in_HSE06": {"coupling_eV_per_u½Å": 0.0008, "coupling_taken_at": "C_O–S_O(0)", "Sommerfeld_factor_at_300_K": 7.7, "coefficient_at_300_K_cm³_per_s": 4.6e-17, "cross_section_cm²": {"150 K": "under 1e-24", "450 K": 3e-23}, "its_activation_energy_near_300_K_eV": 0.15}}, "hole_capture": {"reaction": "C_O–S_O(0) + h⁺ → C_O–S_O(+1)", "centre": "neutral", "energy_released_eV": {"HSE06": 1.42, "DD-r²SCAN": 2.17, "HISS": 1.98, "r²SCAN": 0.71}, "barrier_rests_on_an_extended_curve_in": "HSE06, DD-r²SCAN and HISS", "barrier_on_the_curves_eV": {"HSE06": 0.08, "r²SCAN": 0.0}, "Marcus's_barrier_eV": {"HSE06": 0.06, "DD-r²SCAN": 0.32, "HISS": 0.21, "r²SCAN": 0.0}, "emitted_light_eV": {"HSE06": 0.52, "DD-r²SCAN": 1.18, "HISS": 0.97}, "its_width_at_0_K_eV": {"DD-r²SCAN": 0.5, "HISS": 0.5}, "absorbed_light_that_frees_the_carrier_eV": {"HSE06": 2.42, "DD-r²SCAN": 3.24, "HISS": 3.08, "r²SCAN": 1.61}, "doubts_on_the_cross_section": "With the coupling at C_O–S_O(0) instead, HSE06 gives 3.4e-16 cm². A value over 1.1e-14 cm² passes what s-wave scattering allows at 300 K, so it only shows that the capture is very fast.", "direct_multiphonon_cross_section_at_300_K_cm²": {"HSE06": 3.5e-15, "DD-r²SCAN": 4.1e-18, "HISS": 6.8e-17, "r²SCAN": 2.3e-14}, "its_range_among_the_hybrids_in_decades": 2.9, "in_HSE06": {"coupling_eV_per_u½Å": 0.03, "coupling_taken_at": "C_O–S_O(+1)", "Sommerfeld_factor_at_300_K": 1.0, "coefficient_at_300_K_cm³_per_s": 2.1e-08, "cross_section_cm²": {"150 K": 3.1e-15, "450 K": 4.1e-15}, "its_activation_energy_near_300_K_eV": 0.01}}, "agreement_between_methods": {"the_level_lies": {"in the gap's lower half": "HSE06, DD-r²SCAN, HISS and r²SCAN"}, "the_lower_barrier_on_the_curves_is": {"the hole's": "HSE06, DD-r²SCAN, HISS and r²SCAN"}, "the_electron's_capture_is": {"inverted": "HSE06, DD-r²SCAN, HISS and r²SCAN"}, "the_hole's_capture_is": {"inverted": "HSE06, DD-r²SCAN and HISS", "not inverted": "r²SCAN"}, "range_of_λ_among_the_hybrids_as_percent_of_its_mean": 10}, "atoms_in_HSE06": {"orbital_that_takes_the_carrier": "By Löwdin's projections at x = 0.5 and one k-point, which can make like atoms differ, it has 47% on C1 (mostly p), 9% on S1 (mostly p), 7% on Ga3 (mostly p) and 6% on Ga2 (mostly p), and 1% on the half of the atoms that is furthest from the defect.", "bonds_and_near_distances_that_change_most_Å_from_+1_to_0": ["Ga3–C1 2.058 → 1.937", "Ga2–C1 2.055 → 1.937", "O2–Ga1 2.223 → 2.284", "Ga5–S1 2.289 → 2.234", "O1–Ga1 2.234 → 2.289", "Ga4–S1 2.287 → 2.233"], "columns": "atom | place at x = 0, in Å from the defect's middle | move to x = 1, in Å | moments at x = 0 and 1, in μB | Bader charges likewise", "nearest_atoms": ["C1 | -0.23 0.00 0.83 | 0.03 0.00 0.08 | 0.44 0.00 | -0.98 -1.18", "S1 | 0.23 0.00 -0.83 | -0.01 0.00 0.02 | 0.12 0.00 | -0.47 -0.60", "Ga1 | -2.23 0.01 1.09 | 0.06 0.00 0.02 | 0.02 0.00 | 1.91 1.87", "Ga2 | 0.86 -1.53 1.66 | -0.11 0.00 -0.04 | 0.08 0.00 | 1.85 1.80", "Ga3 | 0.86 1.54 1.66 | -0.11 -0.01 -0.04 | 0.08 0.00 | 1.85 1.80", "Ga4 | -0.90 1.77 -1.73 | 0.07 -0.03 0.02 | 0.03 0.00 | 1.88 1.86", "Ga5 | -0.90 -1.77 -1.74 | 0.07 0.03 0.02 | 0.03 0.00 | 1.88 1.86", "Ga6 | 2.54 0.00 -1.09 | -0.04 0.00 0.01 | 0.00 0.00 | 1.95 1.94", "O1 | -2.11 -1.66 -0.39 | 0.01 -0.04 -0.01 | 0.01 0.00 | -1.33 -1.34", "O2 | -2.12 1.67 -0.39 | 0.02 0.04 -0.02 | 0.01 0.00 | -1.33 -1.34"]}, "curves_in_HSE06": {"columns": "x | Q in u½Å | the cell's energy in eV above its own minimum, of C_O–S_O(+1) | of C_O–S_O(0). Brackets mark a point that the curve leaves out, as one charge's electrons are changing their state there or before it, and a dash one that wasn't obtained.", "points": ["-2.15 | -5.02 | 2.588 | (6.086)", "-1.56 | -3.64 | 1.391 | 4.199", "-1.01 | -2.35 | 0.593 | 2.666", "0.00 | 0.00 | 0.000 | 0.695", "0.25 | 0.58 | 0.038 | 0.395", "0.50 | 1.17 | 0.152 | 0.178", "0.75 | 1.75 | 0.343 | 0.045", "1.00 | 2.34 | 0.609 | 0.000", "1.44 | 3.37 | (1.216) | 0.144", "1.90 | 4.44 | – | 0.605", "2.36 | 5.52 | – | 1.403", "2.85 | 6.65 | – | 2.601"]}, "host_crystal": {"primitive_cell_Å": ["0.0000 3.0398 0.0000", "-1.3888 0.0000 5.6410", "6.1283 -1.5199 0.0022"], "supercell_matrix": [[-2, -2, -1], [-4, 1, 0], [1, -1, -2]], "nearest_image_Å": 12.6, "means_over_directions_in_r²SCAN": {"optical_permittivity": 3.78, "static_permittivity": 11.0, "mean_longitudinal_optical_phonon_meV": 80}, "masses_of_one_band_and_valley_in_HSE06": {"electron": {"density_of_states": 0.27, "harmonic_mean": 0.27}, "hole": {"density_of_states": 3.7, "harmonic_mean": 3.6}}}, "notes_on_the_results": {"notes_with_values_in_HSE06_unless_they_name_another_method": ["This C_O–S_O(+1) lies 0.20 eV above the lowest that was found at that charge, which lies on site 1 of O's 3 kinds (3 Ga at a mean 1.91 Å in the crystal) and site 1 of O's 3 kinds (3 Ga at a mean 1.91 Å in the crystal). The level between the two charges' lowest states, which needs a change of site, is at 1.62 eV from the valence band's edge.", "C_O–S_O(+1) is never the lowest charge (a negative U), by at least 0.30 eV: +2 and 0 are equal at 1.92 eV from the valence band's edge, though their lowest states and its own aren't all on one kind of site."]}, "run_times": ["HSE06 relaxation and search for lower electronic states in our DFT code, 4 runs (170 atoms): 21 to 52 s each on one H100.", "HSE06 in our DFT code: both charges' relaxations, the points of both curves, and the searches for lower electronic states (170 atoms): 186 s on one H100.", "HSE06 relaxation of the perfect supercell, and band edges in the primitive cell, in our DFT code (170 atoms): 19 s on one H200.", "HSE06 electron–phonon couplings with the band edges in our DFT code (170 atoms): 175 s on one H100.", "DD-r²SCAN in our DFT code: both charges' relaxations, the points of both curves, and the searches for lower electronic states (170 atoms): 259 s on one H100.", "DD-r²SCAN relaxation of the perfect supercell, and band edges in the primitive cell, in our DFT code (170 atoms): 17 s on one H200.", "HISS in our DFT code: both charges' relaxations, the points of both curves, and the searches for lower electronic states (170 atoms): 271 s on one H100.", "HISS relaxation of the perfect supercell, and band edges in the primitive cell, in our DFT code (170 atoms): 51 s on one H200.", "r²SCAN in our DFT code: both charges' relaxations, the points of both curves, and the searches for lower electronic states (170 atoms): 777 s on 32 vCPUs (Intel Xeon 6975P-C).", "r²SCAN relaxation of the perfect supercell, and band edges in the primitive cell, in our DFT code (170 atoms): 20 s on 32 vCPUs (AMD EPYC)."]}